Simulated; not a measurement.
{"property": "adsorption energy", "adsorbate": "Y(MeCp)3", "adsorbate_name": "tris(methylcyclopentadienyl)yttrium", "adsorbate_formula": "C18H21Y", "surface": "bare Cu(111)", "series": ["Adsorption of compounds of Y on bare Cu(111), changing the ligands", "Adsorption of Y(MeCp)3 on the metals, nitrides and oxides that meet in selective deposition, changing the surface"], "definition": "The energy of the slab with one adsorbate, less those of the relaxed clean slab and the free adsorbate, so that a negative one means binding. It has no zero-point, thermal or spin–orbit term.", "method": "Plane-wave PAW DFT, with a dipole correction and Gaussian smearing of 0.2 eV, extrapolated to none. r²SCAN+rVV10 relaxed the slabs at a cutoff of 570 eV with a shifted 2×2 mesh, and their energies are single points with a shifted 3×3 mesh. rev-vdW-DF2 and vdW-DF2 each relaxed the lowest structure and its references again, with no search of its own (so a looser form may be lower in it) and with the slab scaled to its own lattice, at 510 eV (570 for vdW-DF2). The free adsorbate is in a box, at Γ with 0.01 eV of smearing, relaxed from a conformer that the learned potential OrbMol chose. The DFT code's cutoffs are the middle of a smooth edge, and its single points have its search for lower electronic states. The slab's runs have no spin.", "slab": "The slab was cut from the bulk crystal, with 4 atomic layers. The lowest 2 are held at the bulk's places. Its pattern was then repeated in a wider cell. Its cell has 108 Cu, and one adsorbate on one side, which is 0.67 per nm².", "search": "The learned potential PET-MAD with D3 and another learned potential proposed poses from 240 starts and 48 further moves. DFT took a few steps in 14 trials, and went on to relax 4. The search was for the whole molecule, and didn't look for its reactions, whose products may lie much lower. A further search with PET-MAD, from 80 more starts, let the molecule's ligands slip on its metal, and DFT's trials include its best whole poses. Starts were put in contact, so a barrier may lie between the gas and a structure here.", "known_errors": "Against 16 measured energies of NH₃ and small organic molecules on Cu, Ag, Au and Pt, r²SCAN+rVV10 failed our check. It missed them by 0.22 eV on average (31% of their mean), always binding too strongly, and changes between like cases by 0.22 eV (42%). The other methods' errors in the energies were 11% in rev-vdW-DF2, 34% in vdW-DF2 and 55% in RPBE (4 cases). None of those adsorbates had Y. Against the RPA on its own structures, on Cu, Ru, Mo and TiN, r²SCAN+rVV10 bound molecules more strongly by 0.42 eV on average (44%, in 38 cases), and atoms and radicals by 0.45 eV (12%, in 17). rev-vdW-DF2 did so by 21% and 13%. In 70 random cases, two searches that were at least as thorough as this one differed by over 0.05 eV in five (by up to 1.2 eV, or about 50%), and in a sixth only one of them found a minimum with the molecule whole. So a lower structure is missed in a few per cent or more. In 25 cases, 1.3 to 2 times the area moved the energy by 0.02 eV on average (1%), and 0.19 at most. On ten metallic faces two more held layers moved CO's and O's energies by 0.06 eV on average (2%), and by 0.13 at most.", "adsorption_energy_eV": {"r²SCAN+rVV10": -1.32, "rev-vdW-DF2": -0.98, "vdW-DF2": -0.7}, "agreement": "The 3 functionals agree on the sign. They span 0.62 eV, or 47% of r²SCAN+rVV10's value.", "log10_of_the_desorption_rate_per_s": {"about": "Only an estimate, which takes the binding energy for the barrier. Its prefactor of 1e16 per second is assumed, and could be off by two or three powers of ten. Each 0.1 eV of error in the energy is about another, and r²SCAN+rVV10 mostly binds too strongly, so the true rate is probably higher, and may lie outside the range. A reaction may come first.", "150 °C": {"r²SCAN+rVV10": 0, "range_over_the_functionals": [0, 8]}, "300 °C": {"r²SCAN+rVV10": 4, "range_over_the_functionals": [4, 10]}}, "in_r²SCAN+rVV10": {"geometry": {"about": "A bond here is a distance within 0.4 Å of the sum of two covalent radii, or 0.3 Å with H.", "binding": "1 of its C is bonded to 1 Cu of the surface.", "bonds_to_the_surface": {"adsorbate C (which had bonds to 2 C, 1 H and 1 Y) to surface Cu": {"ang": [2.4], "bond_index_ICOBI": [0.08]}}, "height_of_its_lowest_C_over_the_outermost_Cu_ang": 2.31, "its_most_changed_bonds_free_and_adsorbed_ang": {"Y–C": [[2.72, 2.815], [2.676, 2.754], [2.72, 2.671], [2.653, 2.605]], "C–C": [[1.41, 1.429], [1.42, 1.429], [1.415, 1.424], [1.411, 1.417]]}, "largest_move_in_the_slab_but_for_H_ang": {"Cu": 0.08}, "shortest_distance_to_its_periodic_images_ang": 5.54}, "parts_of_the_energy_eV": {"straining_the_slab": 0.05, "straining_the_adsorbate": 0.14, "between_its_periodic_images_without_the_slab": -0.01, "joining_the_two_in_those_shapes": -1.5}, "rVV10's_term_within_the_whole_eV": -0.82, "bader_charges_e": {"net_on_the_adsorbate's_atoms": 0.1, "at_its_closest_bonds_before_and_after": {"adsorbate C (which had bonds to 2 C, 1 H and 1 Y)": [-0.16, -0.23], "surface Cu": [-0.03, 0.09]}}, "dipole_of_the_free_adsorbate_debye": 0.87, "work_function_clean_and_covered_eV": [4.94, 3.7], "d_band_centre_of_the_clean_site_from_the_fermi_level_eV": {"Cu": -2.6}, "other_relaxed_structures": [{"binding": "1 of its C is bonded to 1 Cu of the surface.", "closest_bonds": ["adsorbate C (which had bonds to 2 C, 1 H and 1 Y) to surface Cu, 2.32 Å"], "energy_from_the_same_zero_eV": -1.29}], "structure": {"about": "In Å, from the slab's nearest atom, with z along the outward normal.", "cell_ang": [[13.081, 0.0, 0.0], [-6.541, 11.329, 0.0], [0.0, 0.0, 30.0]], "adsorbate": ["Y 1.13 -1.47 4.96", "C 1.93 0.56 6.38", "C 2.42 0.88 5.09", "C 3.86 0.98 4.68", "C 1.31 1.16 4.28", "C 0.13 1.00 5.04", "C 0.52 0.65 6.36", "H 2.54 0.34 7.25", "H 4.37 1.77 5.23", "H 4.42 0.06 4.86", "H 3.95 1.22 3.62", "H 1.35 1.46 3.23", "H -0.88 1.16 4.70", "H -0.15 0.48 7.19", "C 0.90 -2.29 7.49", "C 2.01 -3.00 6.97", "C 3.42 -2.91 7.46", "C 1.52 -3.88 5.98", "C 0.12 -3.72 5.88", "C -0.27 -2.72 6.81", "H 0.94 -1.54 8.27", "H 3.68 -1.90 7.79", "H 4.13 -3.21 6.69", "H 3.58 -3.58 8.31", "H 2.12 -4.58 5.42", "H -0.54 -4.26 5.22", "H -1.27 -2.37 6.99", "C 2.12 -1.29 2.49", "C 2.46 -2.63 2.87", "C 3.83 -3.12 3.20", "C 1.26 -3.37 2.89", "C 0.17 -2.51 2.60", "C 0.70 -1.22 2.34", "H 2.81 -0.45 2.47", "H 3.90 -4.20 3.08", "H 4.12 -2.88 4.23", "H 4.58 -2.66 2.55", "H 1.18 -4.43 3.12", "H -0.88 -2.79 2.61", "H 0.12 -0.31 2.21"], "nearest_atoms_of_the_slab": ["Cu 0.00 0.00 0.00", "Cu 2.22 -1.26 0.09", "Cu -0.02 -2.55 0.07", "Cu 4.39 -2.54 0.00", "Cu 4.40 0.00 0.01", "Cu 2.21 -3.83 0.02", "Cu 2.21 1.28 0.00", "Cu -2.19 -3.80 0.01", "Cu 4.38 -5.07 0.02", "Cu -2.20 -1.27 0.00", "Cu 0.01 -5.07 0.02", "Cu 6.56 -3.80 0.03", "Cu 6.56 -1.28 0.03", "Cu -2.17 1.24 0.03", "Cu 0.01 2.51 0.03", "Cu 2.20 -6.33 0.03", "Cu 4.38 2.51 0.04"]}}, "as_the_other_functionals_relaxed_it": {"rev-vdW-DF2": {"lattice_longer_by_percent": 1.3, "binding": "Its C is near enough to the surface's Cu for a long or partial bond.", "distance_from_its_C_to_Cu_ang": 2.55}, "vdW-DF2": {"lattice_longer_by_percent": 5.4, "binding": "No atom of it is within bonding distance of the surface, and it has no ordinary hydrogen bond.", "distance_from_its_C_to_Cu_ang": 2.99}}, "orbital_levels_from_the_vacuum_eV": {"about": "An empty level within 1.2 eV of the vacuum is left out.", "r²SCAN+rVV10": {"free_adsorbate": {"highest_filled": -4.72, "lowest_empty": -1.92}}}, "runs_below": "They are those on the slab with its adsorbate, and any that ran out of memory. The references' had like inputs, and are left out with their warnings. The first steps were stopped after six on purpose, which the DFT code can call a failure.", "run_times": ["run in the DFT code that needed more memory, 2 runs: 74 to 219 s each on 8 vCPUs (AMD EPYC).", "relaxations with a learned potential, and not DFT (148 atoms): 42 s on one shared H100.", "search for poses with the learned potential PET-MAD-S 1.6.0 and D3, 2 runs (148 atoms): 2,639 to 2,992 s each on 16 vCPUs (AMD EPYC).", "r²SCAN+rVV10 first steps from several poses in the DFT code, 4 runs (148 atoms): 1,061 to 3,956 s each on 8 vCPUs (AMD EPYC, Intel Xeon).", "r²SCAN+rVV10 relaxation, 7 runs (148 atoms): 876 to 6,304 s each on 8 vCPUs (AMD EPYC, Intel Xeon).", "r²SCAN+rVV10 single point, 2 runs (148 atoms): 644 to 1,558 s each on 16 vCPUs (AMD EPYC, Intel Xeon).", "rev-vdW-DF2 relaxation (148 atoms): 1,391 s on 8 vCPUs (AMD EPYC).", "rev-vdW-DF2 single point (148 atoms): 134 s on 32 vCPUs (AMD EPYC).", "vdW-DF2 relaxation (148 atoms): 900 s on 16 vCPUs (AMD EPYC).", "vdW-DF2 single point (148 atoms): 96 s on 32 vCPUs (AMD EPYC)."]}